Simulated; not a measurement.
{"formula": "MnTi4Se8", "space_group": "F-43m", "property": "magnetic ground state among collinear orders", "method": {"name": "r²SCAN", "program": "dft", "known_error": "On metals of V to Ni other than oxides and halides in our tests, it told rightly whether a magnet has a net moment or is an antiferromagnet in 82 of 96, made strong magnets' net moments 14% too large on average, and gave moments to 13 of 22 that have no magnetic order. Its competing phases and elements may have used any of our builds. Put on one zero, their energies agreed within 0.13 meV per atom in nine of ten, but about one magnetic run in fifty ended in another state."}, "notes": ["The moments are spins alone, and a site's is that within a sphere whose radius is about 0.4 of its atom's shortest bond.", "A label such as Se2 counts that element's sites, in the structure's order.", "The polarisation is averaged over about 0.1 eV.", "Moments that are too large can reverse the polarisation's sign, as they do in iron.", "In our tests r²SCAN made most magnetic metals' net moments too large, a few by over half. A weak moment can be several times too large, and even a large one may not be real.", "Without a U, r²SCAN can turn an insulating sulfide or selenide with moments into a metal, as r²SCAN did GaV₄S₈ in our tests, though most such metals had no gap in HSE06 either."], "caution": "Some of these results are doubtful; see the notes after them.", "structure": {"cell": {"a": 10.575}, "sites": [["Mn", "4a", 0, 0, 0], ["Ti", "16e", 0.3844, 0.3844, 0.3844], ["Se", "16e", 0.1346, 0.1346, 0.1346], ["Se", "16e", 0.6233, 0.6233, 0.6233]], "relaxed_in": "r²SCAN", "starting_structure": "a calculated one from the Alexandria database"}, "values": {"magnetic_order": "ferromagnetic", "kind_of_order_is_decided_in_this_method": true, "net_moment_μB_per_formula_unit": 6.99, "magnetisation_T": 0.28, "site_moments_μB": {"Mn": 4.16, "Ti": 0.51, "Se2": -0.04}, "spin_polarisation_at_fermi_level_percent": 97, "list_of_orders": [{"order": "parallel spins", "energy_meV_per_magnetic_atom": 0}, {"order": "spins opposed in half of the Ti–Ti pairs at 3.99 Å and none of the Mn–Ti pairs at 4.36 Å", "energy_meV_per_magnetic_atom": 8.4}, {"order": "spins opposed in all of the Ti–Ti pairs at 3.99 Å and all of the Mn–Ti pairs at 4.36 Å (0.4 μB on Ti)", "energy_meV_per_magnetic_atom": 10.4}, {"order": "Mn opposed to Ti (spins opposed in none of the Ti–Ti pairs at 3.99 Å and all of the Mn–Ti pairs at 4.36 Å) (0.4 μB on Ti)", "energy_meV_per_magnetic_atom": 17.3}]}, "ground_state": {"method": "r²SCAN", "program": "dft", "energy_above_hull_meV_per_atom": 31}, "notes_on_the_results": {"notes": ["By their coarse meshes of k-points, the list's energies can be several meV off.", "The crystal lies 31 meV per atom above another structure of this formula, one built by analogy with a form of FeTi₄Se₈, in space group C2/m.", "This is the lowest state found from 18 collinear starts. The list's distances and energies, per Mn or Ti atom, are from rougher runs with fewer k-points, on one structure close to the final one. With the two compared states relaxed and with the full k-points, the best other state (spins opposed in 1/4 of the Ti–Ti pairs at 3.99 Å and 1/4 of Mn–Ti at 4.36 Å) lies 5.0 meV per Mn or Ti atom higher. The list leaves out further states, from +10.5 up.", "A distortion to a lower symmetry strains the crystal by up to 0.4% and shifts atoms by up to 0.05 Å, which is averaged out in the structure that is given. Before that averaging, Ti has 6 Se at 2.52 to 2.67 Å.", "The minority spin has a gap of 1.02 eV, with the Fermi level within 0.05 eV of its upper edge."]}}